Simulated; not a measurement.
{"material": "amorphous Y₁O₀.₉₁N₀.₃₉ on GaN", "family": "amorphous insulators on GaN and silicon carbide", "design": {"channel": "GaN", "host": "Y", "guest": null, "share": 0.1, "nitrogen": 0.3}, "what": "one cell of amorphous Y₁O₀.₉₁N₀.₃₉", "formula": "Y43N17O39", "method": "Quenched from the melt with the learned potential PET-MAD, which also gave the vibrations, and relaxed with its cell in r²SCAN (our DFT code). The gap with vibrations is from one snapshot, so its difference from the gap at rest is noisy. A gap is at Γ. It passes over one filled level for every 20 anions, and up to as many empty ones that are spread over fewer than ten atoms. The optical permittivity is from r²SCAN in VASP.", "check_against_measurements": {"summary": "Barriers for holes were compared with 18 photoemission values from three groups, mostly of simple oxides on GaN. A change of insulator within one group's values was 0.63 eV off, against 1.03 eV for predicting no change, but among the metal oxides alone it was hardly better than predicting no change. Barriers for electrons failed the same check (1.6 eV off, no better than no change), and oxynitrides, the interface's own dipole and the other properties are unchecked.", "properties": {"barrier for holes": {"bar": "missed, with an error in a change of 0.63 eV, where 0.5 was allowed and predicting no change gives 1.03", "least_change_taken_as_resolved": "0.65 eV"}}, "failed": {"barrier for electrons": "an error in a change of 1.63 eV, against a bar of 0.50 and 1.60 for predicting no change"}}, "known_limit": "Against 12 measured cases on GaN and SiC, ten of this method's conduction edges were within about 0.8 eV, as often high as low. MgO's was about 3 eV too low, and that of an oxide of Al and Ti 1.5 eV too high. So a change in the barrier for electrons between insulators was no better than predicting none.", "caveats": ["By our own rule, a cell is partly crystallised if its cations' strongest Bragg peak is over half a perfect crystal's. Glassy ones have 0.15 to 0.4 of it, and some lie between.", "The hybrid's gaps of these glasses can miss those of real films by about 2 eV either way. Silica's is 9.9 eV against a measured 8.9 (Afanas'ev and Stesmans, 2000), and MgO's barriers on GaN are 2.3 eV for holes and 0.1 for electrons, against a measured 1.2 and 2.8 (Supardan and colleagues, 2019)."], "quench_ps": 13.8, "partly_crystallised": true, "density_g_cm3": 4.841, "optical_permittivity_zz": 4.555, "gap_ev": {"r2scan": 2.515, "hse06": 3.187, "dielectric_dependent_pbe0": 3.69, "dielectric_dependent_pbe0_with_vibrations": 3.54}, "cations": {"Y": {"anions_around": 5.605, "median_bond_angstrom": 2.289}}, "largest_force_left_ev_angstrom": 0.031, "structure_from_learned_potential": {"lattice_angstrom": [[11.718, 0.0, 0.0], [0.0, 11.718, 0.0], [0.0, 0.0, 11.718]], "sites_fractional": [["O", 0.1786, 0.2041, 0.7185], ["Y", 0.522, 0.6649, 0.8503], ["Y", 0.0163, 0.8143, 0.1018], ["O", 0.1355, 0.4653, 0.8709], ["N", 0.4224, 0.8268, 0.7312], ["Y", 0.107, 0.5851, 0.2008], ["O", 0.1453, 0.6734, 0.0253], ["Y", 0.0387, 0.3171, 0.2944], ["Y", 0.7957, 0.881, 0.8948], ["N", 0.3466, 0.3222, 0.3227], ["Y", 0.5286, 0.95, 0.3587], ["O", 0.8381, 0.8311, 0.711], ["O", 0.1517, 0.9391, 0.005], ["O", 0.6642, 0.5462, 0.9243], ["N", 0.3883, 0.5976, 0.522], ["Y", 0.2798, 0.4791, 0.4069], ["O", 0.8606, 0.3672, 0.3424], ["O", 0.9586, 0.9749, 0.1986], ["Y", 0.7865, 0.6547, 0.6573], ["O", 0.4975, 0.2756, 0.1331], ["O", 0.2039, 0.0188, 0.4945], ["Y", 0.7342, 0.5039, 0.3664], ["O", 0.1207, 0.8057, 0.287], ["O", 0.9642, 0.3176, 0.5797], ["Y", 0.7983, 0.6196, 0.0827], ["O", 0.7532, 0.0936, 0.4287], ["O", 0.2772, 0.6039, 0.2721], ["N", 0.6781, 0.4833, 0.1856], ["Y", 0.784, 0.0326, 0.2562], ["Y", 0.9519, 0.7414, 0.391], ["Y", 0.2849, 0.5378, 0.9785], ["Y", 0.3492, 0.2292, 0.8298], ["N", 0.6314, 0.3618, 0.4748], ["O", 0.1721, 0.4648, 0.5966], ["O", 0.396, 0.8676, 0.477], ["O", 0.6202, 0.8065, 0.929], ["O", 0.4354, 0.0863, 0.72], ["Y", 0.0081, 0.6164, 0.8873], ["O", 0.3963, 0.8551, 0.9785], ["O", 0.6715, 0.0367, 0.8908], ["N", 0.2242, 0.1152, 0.1993], ["Y", 0.046, 0.3518, 0.9932], ["Y", 0.7921, 0.4286, 0.8624], ["O", 0.0897, 0.4838, 0.364], ["Y", 0.2427, 0.6238, 0.6533], ["Y", 0.2944, 0.769, 0.3501], ["Y", 0.0604, 0.0931, 0.0947], ["O", 0.1116, 0.7113, 0.7674], ["Y", 0.801, 0.2595, 0.4949], ["Y", 0.0306, 0.8398, 0.6508], ["O", 0.9672, 0.2489, 0.1345], ["Y", 0.3084, 0.279, 0.1241], ["O", 0.9393, 0.0585, 0.6984], ["N", 0.7055, 0.2849, 0.9633], ["Y", 0.7882, 0.9723, 0.5702], ["Y", 0.0781, 0.3618, 0.7259], ["O", 0.4556, 0.322, 0.6963], ["N", 0.399, 0.8692, 0.2312], ["N", 0.8966, 0.7483, 0.9723], ["N", 0.0676, 0.1726, 0.3955], ["Y", 0.5092, 0.7549, 0.5778], ["Y", 0.3188, 0.9814, 0.0965], ["O", 0.9132, 0.5312, 0.7308], ["Y", 0.7954, 0.3349, 0.136], ["N", 0.9309, 0.6725, 0.2135], ["Y", 0.6028, 0.1385, 0.0488], ["O", 0.4226, 0.1003, 0.971], ["Y", 0.0734, 0.9819, 0.3541], ["Y", 0.0832, 0.0673, 0.8378], ["Y", 0.8071, 0.1544, 0.8301], ["Y", 0.5166, 0.4703, 0.5976], ["Y", 0.5427, 0.1876, 0.6027], ["Y", 0.2789, 0.1534, 0.376], ["N", 0.171, 0.9367, 0.7391], ["O", 0.9444, 0.2867, 0.8398], ["N", 0.9018, 0.4788, 0.0081], ["Y", 0.3236, 0.9624, 0.6288], ["Y", 0.5022, 0.9545, 0.8542], ["O", 0.6414, 0.8733, 0.5009], ["N", 0.9488, 0.9164, 0.4798], ["Y", 0.9971, 0.5075, 0.5247], ["N", 0.606, 0.6132, 0.6787], ["N", 0.6353, 0.9439, 0.1859], ["O", 0.7196, 0.1621, 0.6537], ["O", 0.9223, 0.0357, 0.9401], ["Y", 0.5224, 0.793, 0.1069], ["Y", 0.064, 0.1303, 0.576], ["O", 0.4585, 0.6061, 0.0312], ["O", 0.7006, 0.1907, 0.2076], ["O", 0.3304, 0.6253, 0.8244], ["Y", 0.2419, 0.8095, 0.8687], ["O", 0.1689, 0.4176, 0.1244], ["O", 0.167, 0.1965, 0.9631], ["Y", 0.5381, 0.2795, 0.316], ["Y", 0.5555, 0.4395, 0.0382], ["O", 0.3723, 0.3704, 0.9596], ["N", 0.8421, 0.6125, 0.483], ["O", 0.0894, 0.6927, 0.5305], ["O", 0.4754, 0.1259, 0.4259]]}, "structure_after_r2scan": {"lattice_angstrom": [[11.523, -0.05, 0.1], [-0.05, 11.873, -0.271], [0.1, -0.271, 11.753]], "sites_fractional": [["O", 0.1752, 0.2096, 0.7158], ["Y", 0.5281, 0.666, 0.8578], ["Y", 0.0246, 0.8053, 0.1088], ["O", 0.1375, 0.4647, 0.869], ["N", 0.4125, 0.8348, 0.7295], ["Y", 0.1063, 0.571, 0.2013], ["O", 0.1463, 0.6655, 0.0313], ["Y", 0.0432, 0.2861, 0.3009], ["Y", 0.7997, 0.8827, 0.9038], ["N", 0.3408, 0.3078, 0.3265], ["Y", 0.5537, 0.9455, 0.3763], ["O", 0.8408, 0.8342, 0.719], ["O", 0.1475, 0.9352, 0.0002], ["O", 0.6656, 0.5512, 0.9327], ["N", 0.3936, 0.5877, 0.5263], ["Y", 0.2838, 0.4771, 0.4028], ["O", 0.8636, 0.3704, 0.3431], ["O", 0.9562, 0.9686, 0.1895], ["Y", 0.791, 0.6547, 0.6662], ["O", 0.4951, 0.2881, 0.1351], ["O", 0.2013, 0.0477, 0.481], ["Y", 0.7311, 0.4996, 0.3779], ["O", 0.1211, 0.8139, 0.2883], ["O", 0.9683, 0.3175, 0.5706], ["Y", 0.7996, 0.6238, 0.0965], ["O", 0.7194, 0.0695, 0.4274], ["O", 0.2762, 0.6074, 0.2772], ["N", 0.6791, 0.4848, 0.1953], ["Y", 0.7865, 0.0338, 0.2563], ["Y", 0.9554, 0.7362, 0.3966], ["Y", 0.2876, 0.5395, 0.9747], ["Y", 0.3505, 0.2342, 0.8253], ["N", 0.6292, 0.3572, 0.4763], ["O", 0.1706, 0.4644, 0.5904], ["O", 0.3972, 0.8626, 0.4763], ["O", 0.6179, 0.8171, 0.929], ["O", 0.4399, 0.0891, 0.7168], ["Y", 0.0115, 0.6168, 0.8914], ["O", 0.3947, 0.867, 0.9773], ["O", 0.6729, 0.0425, 0.8925], ["N", 0.1948, 0.1198, 0.2054], ["Y", 0.0493, 0.3504, 0.9904], ["Y", 0.7944, 0.4317, 0.8682], ["O", 0.0942, 0.4625, 0.3552], ["Y", 0.2415, 0.6215, 0.6507], ["Y", 0.2952, 0.7801, 0.3384], ["Y", 0.044, 0.0871, 0.0812], ["O", 0.11, 0.7131, 0.7685], ["Y", 0.8095, 0.2447, 0.4768], ["Y", 0.0307, 0.8357, 0.6515], ["O", 0.9699, 0.2524, 0.1337], ["Y", 0.3048, 0.2791, 0.1188], ["O", 0.9427, 0.0636, 0.6948], ["N", 0.7043, 0.2944, 0.9649], ["Y", 0.7921, 0.9709, 0.5716], ["Y", 0.0749, 0.3679, 0.7208], ["O", 0.4592, 0.3207, 0.6973], ["N", 0.3941, 0.9071, 0.2333], ["N", 0.8956, 0.7468, 0.9783], ["N", 0.9669, 0.1488, 0.3962], ["Y", 0.5057, 0.7492, 0.5829], ["Y", 0.3077, 0.9926, 0.0886], ["O", 0.9142, 0.5277, 0.7369], ["Y", 0.7996, 0.3417, 0.1418], ["N", 0.9385, 0.6674, 0.2183], ["Y", 0.6006, 0.1598, 0.0389], ["O", 0.418, 0.1092, 0.9719], ["Y", 0.0627, 0.9861, 0.3477], ["Y", 0.086, 0.0755, 0.8259], ["Y", 0.8082, 0.156, 0.8241], ["Y", 0.5166, 0.4683, 0.6048], ["Y", 0.552, 0.1892, 0.598], ["Y", 0.3117, 0.1242, 0.3569], ["N", 0.1725, 0.9386, 0.7315], ["O", 0.9445, 0.2899, 0.8373], ["N", 0.9045, 0.4779, 0.0165], ["Y", 0.3245, 0.9678, 0.623], ["Y", 0.5023, 0.9594, 0.8516], ["O", 0.6425, 0.865, 0.5234], ["N", 0.9541, 0.9076, 0.4849], ["Y", 0.9967, 0.4995, 0.5134], ["N", 0.6073, 0.6158, 0.6839], ["N", 0.6562, 0.9027, 0.2129], ["O", 0.7294, 0.163, 0.6485], ["O", 0.9218, 0.0438, 0.9315], ["Y", 0.5203, 0.8082, 0.1089], ["Y", 0.0539, 0.1367, 0.568], ["O", 0.4587, 0.6179, 0.0379], ["O", 0.6981, 0.1873, 0.2023], ["O", 0.3355, 0.6261, 0.8219], ["Y", 0.2479, 0.8143, 0.8587], ["O", 0.1815, 0.4192, 0.1111], ["O", 0.1695, 0.1938, 0.9632], ["Y", 0.5404, 0.2794, 0.3163], ["Y", 0.5549, 0.4505, 0.0477], ["O", 0.3787, 0.3734, 0.9586], ["N", 0.8433, 0.6105, 0.4903], ["O", 0.0942, 0.6864, 0.5276], ["O", 0.4876, 0.1247, 0.424]]}, "run_times": ["r²SCAN and HSE06 on the channel's crystal in our DFT code (4 atoms): 11 s on 16 vCPUs (Intel Xeon).", "melt, quench and vibrations of the glass with PET-MAD, 6 runs (99 atoms): 997 to 1,136 s each on 4 vCPUs (Intel Xeon).", "r²SCAN relaxation of the glass in our DFT code, 6 runs (99 atoms): 90 to 743 s each on 16 vCPUs (AMD EPYC).", "levels of the glass in our DFT code, once with HSE06 and twice with dielectric-dependent PBE0, 6 runs (99 atoms): 201 to 365 s each on 16 vCPUs (AMD EPYC).", "melt and quench of the insulator on the channel with PET-MAD, 10 runs (282 atoms): 809 to 3,004 s each on 16 vCPUs (AMD EPYC, Intel Xeon).", "r²SCAN relaxation of the stack in our DFT code, 10 runs (372 atoms): 436 to 1,652 s each on 16 vCPUs (AMD EPYC, Intel Xeon)."]}